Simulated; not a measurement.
{"formula": "RuMo2Se4", "space_group": "P-1", "property": "point defect", "of": {"defect": "P on Se's site", "site": ["Se", "2i", 0.3705, 0.6265, 0.2716]}, "method": {"name": "HSE06 supercell at one k-point, with the atoms held where r²SCAN left them after a search in PBEsol, and corrected for its size", "program": "VASP 6.6.1, with our DFT code for the band gap and the permittivities, our DFT code for the step to the valence-band top, and pydefect 0.10.1 for the correction", "known_error": "Only two deep acceptors' levels were checked, which were 0.06 and 0.13 eV deeper than measured. Any check of this hybrid's levels against measurement, here or in the notes, used r²SCAN's step from the supercell's highest filled level to the valence-band top. None was repeated with the hybrid's own step, which is used here. That step is calculated in our DFT code, and is taken to be the same in VASP."}, "notes": ["Only the nearest neighbours are listed, so longer bonds may be left out."], "caution": "Some of these results are doubtful; see the notes after them.", "values": {"host_band_gap_eV": 0.91, "stable_charges": [0, -1], "transition_levels": [{"charges": "0/-1", "above_valence_band_eV": null, "below_conduction_band_eV": null}]}, "structure": {"cell": {"a": 6.705, "b": 6.709, "c": 6.814, "alpha": 92.14, "beta": 94.38, "gamma": 94.02}, "sites": [["Ru", "2i", 0.0504, 0.4108, 0.238], ["Mo", "2i", 0.0845, 0.7625, 0.448], ["Mo", "2i", 0.2633, 0.4589, 0.5906], ["Se", "2i", 0.1222, 0.285, 0.8825], ["Se", "2i", 0.2304, 0.1311, 0.3809], ["Se", "2i", 0.2769, 0.7873, 0.7835], ["Se", "2i", 0.3705, 0.6265, 0.2716]], "relaxed_in": "r²SCAN", "starting_structure": "a calculated one from the Materials Project"}, "ground_state": {"method": "r²SCAN", "program": "our DFT code", "energy_above_hull_meV_per_atom": 0, "magnetic_order": "none"}, "notes_on_the_results": {"notes": ["Charges from +1 to −1 were calculated, in a supercell of 56 atoms whose images lie 10.9 Å apart. There, at one mean-value k-point, away from Γ, VASP relaxed ten defect structures with PBEsol, and then, with r²SCAN, the best at each charge that the defect held. A relaxation stops, often at its first step in the second functional, once it is predicted to gain under 4 meV more in the first or 8 meV in the second, and that gain is counted. One that runs out of steps may have up to 50 meV left. The size correction (after Kumagai and Oba) uses a static permittivity of 13.6 to 18.0 by axis. Of three sites it is on the one that is lowest at a charge of −1, by 0.01 and 0.48 eV in PBEsol. Its other charges were started only there, and on another site its levels may differ. Of the four sites that Se has, only three were calculated.", "VASP then ran HSE06 on three of the defect's structures and on the perfect cell, with the atoms held. Those are the states that were stable in r²SCAN or might become so, and the hybrid hasn't tested any other charge. The valence-band top is the perfect cell's highest level, moved by HSE06's own step from its k-point to the true top, and the gap of 0.9 eV is HSE06's by our DFT code. The step from the perfect cell's highest filled level to the valence-band top is 0.27 eV, by two HSE06 runs in our DFT code on r²SCAN's structures: the perfect supercell at its one k-point, and the crystal's own cell on a k-mesh. Having only one k-point shifts that level, usually downwards through the exact exchange, and counting the step from it cancels that error.", "A carrier that is widely spread in r²SCAN isn't shown to be localised in the hybrid. In so small a cell its exchange with itself and the size correction then make its level too deep, so that isn't settled. In our tests such acceptors came out 0.15 to 0.35 eV deeper than measured.", "As the Fermi level rises through the gap, the defect's charge goes from 0 to −1. (0/−1) isn't settled, and came out 0.07 eV above the valence-band top and 0.84 eV below the conduction-band bottom. No positive state was found to be stable in the gap (though the crossing (+1/0) lies only 0.08 eV inside the valence band).", "At a charge of −1, it has 1 Ru at 2.40 Å and 3 Mo at 2.43 to 2.55 Å, where Se had 1 Ru at 2.49 Å and 3 Mo at 2.54 to 2.67 Å. At a charge of 0, with one unpaired electron and 56% of the atoms' spin on four Mo, it has 1 Ru at 2.40 Å and 3 Mo at 2.43 to 2.54 Å, where Se had 1 Ru at 2.49 Å and 3 Mo at 2.54 to 2.67 Å.", "The remaining notes are on the crystal's structure and ground state.", "At its size, the gap in r²SCAN is typically 20 to 40% too narrow, by our tests, and can be under half the real one."]}, "run_times": {"this_property": ["Our DFT code, r²SCAN single point (14 atoms, 36 k-points): 13 s on 4 vCPUs (AMD EPYC).", "Our DFT code, HSE06 single point with band energies (14 atoms, 48 k-points, bands at 1 k-point): 6.0 min on 16 vCPUs (AMD EPYC).", "Our DFT code, HSE06 single point (14 atoms, 48 k-points): 3.4 min on 16 vCPUs (Intel Xeon).", "Our DFT code, r²SCAN single point with band energies (14 atoms, 72 k-points, bands at 4 k-points): 12 s on 16 vCPUs (Intel Xeon).", "Our DFT code, r²SCAN DFPT Γ-point phonons, permittivity and Born charges with their ground state (14 atoms, 128 k-points, further k-points of its own for the field's response): 6.6 min on 16 vCPUs (AMD EPYC).", "pydefect, finite-size charge corrections, 12 runs: 2 to 4 s each on 4 vCPUs (AMD EPYC), summing to 32 s.", "Our DFT code, HSE06 single point of the perfect supercell for the step to the valence-band top (56 atoms, 1 k-point): 30 s on 16 vCPUs (Intel Xeon).", "Our DFT code, HSE06 single point with band edges for the step to the valence-band top (14 atoms, 64 k-points): 59 s on 16 vCPUs (Intel Xeon).", "Its runs, timed or not, include those on the perfect crystal, and the semilocal search for the defect's structures."]}}